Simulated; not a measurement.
{"material": "amorphous SiO₂/largely crystalline HfO₂ with an oxide layer of 50% Ge and 50% Rb, at 3.6×10¹⁴ cations/cm²", "family": "thinner and thicker dipole layers between amorphous silica and largely crystalline hafnia", "design": {"dopant": "Rb", "codopant": "Ge", "share": 50, "cations": 4}, "added_cations_1e14_per_cm2": {"Ge": 1.81, "Rb": 1.81}, "method": "Learned potentials made this structure. NEP89 quenched the two films, and PET-MAD relaxed them, and then, with every mass set to 25 u, melted the middle of the stack at 5000 K, held it at 3200 K for 4.5 ps, cooled it to 1400 K in 9 ps and then to 100 K, and relaxed it. r²SCAN at 500 eV (PAW, Γ point, dipole correction) then relaxed it for up to 12 steps, towards 0.12 eV/Å. Atoms tagged 0 stayed where the potentials put them, and those tagged 2 moved as one body. The undoped stacks' and crystalline oxides' values were calculated beforehand in the DFT code, with the same PAW files. A threshold shift is the vacuum step of a blank, which is the same stack with a layer of HfO₂, less this stack's. The blank's layer has as many cations as this one. What HSE06 adds to the blank is taken from a blank with eight. No cell was tested for whether bonds still join the silica to the hafnia.", "check_against_measurements": "At this dose the method failed its check. With La, Al and Y, mean shifts from the blank were 0.165 V off, where predicting no shift gives 0.166, though the three came out in the measured order. From the stack with no layer, which wasn't the check's zero, they were 0.05 V off. The measured values were interpolated or scaled from other doses, and the other elements and quantities are unchecked at this one. No measured shift was compared for Ge. No measured shift was compared for Rb.", "limits": "There is no silicon channel, gate metal or fixed charge, and the layer was put at the interface by hand. The potentials have no explicit long-range electrostatics. PET-MAD's energies favour large dipoles more than r²SCAN's do, so it probably exaggerates differences between layers. The slab's free faces can set its gap. The melt's height is fixed by an assumed volume for each oxide, which the added thickness mostly repeats.", "note": "This is one small glass. Its step scatters from glass to glass by 0.6 to 1.2 V, depending on the layer, so only the mean of many is a prediction. A state's shares are as the DFT code divides it among the atoms, and another division would give other shares.", "zero_of_the_shifts": "The blank only adds HfO₂ to HfO₂, which should shift nothing, yet its vacuum step lies 0.21 ± 0.05 V from that of the stack with no layer, for an unknown cause. So the zero of these shifts is unsure by about that much, and those from the blank were mostly more negative than the measured ones.", "threshold_shift_of_all_cells_V": {"mean": -0.811, "standard_error": 0.086, "cells": 125, "mean_from_the_stack_with_no_layer": -0.596}, "r2SCAN": {"vacuum_step_hafnia_less_silica_eV": -1.387, "slab_gap_eV": 4.161, "highest_filled_state_shares": {"Si": 0.02, "O": 0.94, "Hf": 0.04, "Ge": 0.0, "Rb": 0.0}, "lowest_empty_state_shares": {"Si": 0.0, "O": 0.42, "Hf": 0.52, "Ge": 0.05, "Rb": 0.0}, "threshold_shift_V": -0.215, "largest_force_left_eV_per_angstrom": 0.084, "dopants": {"Ge": {"effective_coordination_number": 4.77, "oxygen_bond_angstrom": 1.837, "share_of_its_oxygens_on_Si": 0.2, "share_of_its_oxygens_on_Hf": 0.8}, "Rb": {"effective_coordination_number": 5.28, "oxygen_bond_angstrom": 2.962, "share_of_its_oxygens_on_Si": 0.46, "share_of_its_oxygens_on_Hf": 0.77}}, "Si_O_Si_bridges": 44, "oxygens_on_one_Si": 8, "O_O_bonds": 0}, "structure_from_the_learned_potentials": {"cell_angstrom": [10.5, 10.5, 28.0], "elements": "Si Si O O Si O O Si O Si Si Si O O O O Si Si O O O O Si O O O O O Si O Si O O O O O Si O Si O Si O O O O O O O O O Si O Si Si Si Si O Si O O O O O Si Si O O O O O O Si O O O O O O Hf O O O O O Hf O O Hf O Hf O O Hf O O O Hf Hf O Hf Hf O O Hf O O O O Hf Hf O Hf Hf Hf O O O O Hf O O O O O O O Hf O Hf Hf O O Hf O O O O Hf Hf Hf O Hf O O O Ge Rb O O O Rb Ge O", "tags": "100111101110010111010010101001011010100111000111111010001110000100111010112212212112222221111121121222211212222121211112221111112122212121211122111111111", "positions_angstrom": [[6.175, 4.019, 13.441], [10.06, 7.42, 6.305], [2.42, 7.739, 7.444], [3.488, 8.095, 9.769], [0.945, 0.846, 11.833], [0.677, 3.504, 9.503], [5.788, 5.887, 9.79], [6.4, 3.985, 6.852], [5.566, 9.758, 10.408], [2.148, 0.541, 14.621], [7.535, 2.602, 11.219], [7.18, 6.887, 5.999], [9.618, 8.591, 7.357], [2.408, 2.357, 17.286], [2.889, 2.609, 8.368], [0.604, 9.186, 9.468], [10.434, 3.527, 10.946], [7.064, 4.882, 9.521], [6.654, 5.325, 5.909], [8.022, 6.33, 12.838], [2.307, 5.9, 5.648], [6.117, 7.909, 5.268], [4.75, 5.302, 10.947], [0.992, 3.598, 6.842], [4.016, 4.136, 10.08], [8.722, 7.001, 5.44], [10.209, 4.986, 11.706], [6.251, 1.048, 8.416], [8.091, 9.01, 7.722], [5.65, 5.074, 12.294], [3.432, 8.661, 8.294], [1.922, 0.671, 10.557], [1.575, 0.261, 13.157], [0.709, 1.144, 8.289], [6.594, 3.538, 10.315], [4.889, 4.062, 7.421], [9.018, 6.153, 11.544], [2.571, 5.163, 8.122], [4.986, 8.916, 5.894], [1.578, 8.106, 11.64], [1.483, 0.014, 9.133], [10.248, 10.202, 11.635], [0.806, 8.001, 5.401], [0.138, 6.085, 7.066], [6.625, 2.439, 6.271], [5.202, 0.492, 12.689], [7.282, 1.053, 10.899], [4.887, 3.142, 13.714], [9.006, 2.87, 10.665], [8.313, 5.646, 10.175], [3.121, 7.784, 11.294], [2.778, 10.134, 8.287], [0.228, 8.753, 10.991], [1.266, 2.675, 8.177], [3.678, 4.028, 8.488], [6.469, 0.862, 6.791], [3.532, 6.238, 11.475], [5.39, 9.562, 12.022], [5.163, 7.123, 14.343], [7.447, 4.266, 8.051], [7.717, 10.283, 6.735], [4.834, 8.659, 7.5], [3.55, 8.438, 5.207], [6.72, 0.131, 9.697], [1.484, 5.181, 6.897], [7.299, 7.582, 7.485], [0.6, 2.432, 11.989], [7.867, 9.576, 9.214], [7.355, 3.06, 12.763], [5.354, 0.035, 5.866], [4.039, 8.69, 12.254], [2.321, 7.546, 5.829], [2.872, 1.957, 14.675], [6.68, 4.544, 14.901], [3.735, 4.29, 22.742], [6.181, 7.784, 22.79], [5.156, 4.518, 18.143], [6.5, 6.032, 20.978], [7.617, 0.784, 21.258], [7.852, 9.702, 17.202], [3.78, 6.029, 20.781], [0.304, 9.27, 17.927], [10.075, 3.933, 18.421], [9.034, 9.532, 20.781], [7.618, 4.283, 21.264], [8.988, 7.785, 22.738], [3.734, 0.785, 22.733], [2.369, 7.781, 21.259], [6.176, 0.78, 22.782], [1.399, 0.672, 17.616], [5.107, 0.651, 18.575], [10.137, 1.187, 18.494], [6.919, 7.872, 17.219], [2.772, 9.529, 17.214], [8.982, 0.786, 22.734], [7.817, 0.956, 19.159], [9.131, 5.7, 18.63], [10.282, 6.032, 22.367], [1.866, 7.835, 15.301], [2.369, 4.284, 21.264], [5.034, 9.53, 22.361], [6.499, 2.534, 20.975], [1.254, 9.533, 20.979], [4.817, 1.332, 14.411], [3.394, 6.69, 16.905], [6.18, 4.279, 22.793], [5.361, 7.609, 18.769], [9.028, 2.538, 20.781], [5.031, 6.031, 22.369], [2.366, 0.784, 21.262], [3.779, 2.54, 20.783], [6.596, 0.903, 17.223], [7.62, 7.782, 21.263], [3.865, 2.614, 18.513], [1.25, 6.032, 20.972], [2.663, 0.715, 19.216], [2.612, 7.736, 19.141], [7.949, 2.5, 17.151], [3.84, 8.192, 15.4], [8.986, 4.29, 22.739], [3.782, 9.53, 20.777], [1.249, 2.533, 20.972], [0.081, 6.449, 17.561], [8.199, 7.841, 18.985], [5.265, 2.481, 16.799], [7.728, 4.062, 19.158], [9.112, 9.778, 18.739], [6.471, 0.691, 15.288], [10.281, 9.532, 22.368], [1.51, 7.75, 17.25], [0.931, 7.78, 22.789], [0.925, 0.784, 22.791], [5.031, 2.533, 22.368], [7.58, 5.892, 17.287], [0.929, 4.28, 22.789], [2.818, 4.33, 19.158], [3.738, 7.783, 22.732], [4.136, 9.374, 18.651], [10.28, 2.533, 22.366], [3.979, 6.025, 18.711], [3.511, 10.09, 14.73], [6.664, 4.083, 16.876], [6.505, 9.531, 20.97], [9.028, 6.034, 20.781], [7.586, 7.804, 15.272], [8.953, 2.602, 18.795], [1.811, 4.364, 15.409], [5.255, 8.99, 16.737], [0.944, 0.394, 15.666], [9.607, 7.628, 11.203], [8.882, 10.243, 14.291], [6.831, 7.37, 13.772], [6.671, 8.743, 12.648]]}, "structure_after_r2SCAN": {"cell_angstrom": [10.5, 10.5, 28.0], "elements": "Si Si O O Si O O Si O Si Si Si O O O O Si Si O O O O Si O O O O O Si O Si O O O O O Si O Si O Si O O O O O O O O O Si O Si Si Si Si O Si O O O O O Si Si O O O O O O Si O O O O O O Hf O O O O O Hf O O Hf O Hf O O Hf O O O Hf Hf O Hf Hf O O Hf O O O O Hf Hf O Hf Hf Hf O O O O Hf O O O O O O O Hf O Hf Hf O O Hf O O O O Hf Hf Hf O Hf O O O Ge Rb O O O Rb Ge O", "tags": "100111101110010111010010101001011010100111000111111010001110000100111010112212212112222221111121121222211212222121211112221111112122212121211122111111111", "positions_angstrom": [[6.355, 3.933, 13.462], [10.06, 7.42, 6.305], [2.42, 7.739, 7.444], [3.54, 8.064, 9.755], [1.052, 0.782, 11.867], [0.75, 3.499, 9.518], [5.868, 5.864, 9.855], [6.4, 3.985, 6.852], [5.613, 9.74, 10.423], [2.414, 0.398, 14.598], [7.635, 2.56, 11.186], [7.18, 6.887, 5.999], [9.618, 8.591, 7.357], [2.837, 2.058, 17.294], [2.889, 2.609, 8.368], [0.626, 9.176, 9.478], [10.507, 3.449, 10.951], [7.124, 4.862, 9.533], [6.654, 5.325, 5.909], [8.124, 6.202, 12.784], [2.307, 5.9, 5.648], [6.117, 7.909, 5.268], [4.827, 5.241, 10.984], [0.992, 3.598, 6.842], [4.062, 4.127, 10.068], [8.722, 7.001, 5.44], [10.29, 4.908, 11.683], [6.251, 1.048, 8.416], [8.091, 9.01, 7.722], [5.702, 4.94, 12.332], [3.432, 8.661, 8.294], [1.969, 0.647, 10.547], [1.762, 0.191, 13.15], [0.709, 1.144, 8.289], [6.676, 3.508, 10.316], [4.889, 4.062, 7.421], [9.126, 6.081, 11.5], [2.571, 5.163, 8.122], [4.986, 8.916, 5.894], [1.683, 8.072, 11.636], [1.486, 0.013, 9.132], [10.36, 10.131, 11.702], [0.806, 8.001, 5.401], [0.138, 6.085, 7.066], [6.625, 2.439, 6.271], [5.404, 0.406, 12.77], [7.339, 1.023, 10.881], [5.139, 3.007, 13.848], [9.098, 2.79, 10.596], [8.416, 5.604, 10.124], [3.23, 7.752, 11.295], [2.778, 10.134, 8.287], [0.323, 8.702, 11.004], [1.266, 2.675, 8.177], [3.678, 4.028, 8.488], [6.469, 0.862, 6.791], [3.634, 6.209, 11.508], [5.527, 9.498, 12.041], [5.373, 6.996, 14.305], [7.447, 4.266, 8.051], [7.717, 10.283, 6.735], [4.834, 8.659, 7.5], [3.55, 8.438, 5.207], [6.74, 0.124, 9.691], [1.484, 5.181, 6.897], [7.299, 7.582, 7.485], [0.656, 2.357, 12.01], [7.889, 9.572, 9.209], [7.53, 3.026, 12.729], [5.354, 0.035, 5.866], [4.158, 8.646, 12.257], [2.321, 7.546, 5.829], [3.116, 1.814, 14.654], [6.946, 4.437, 14.903], [4.204, 3.988, 22.753], [6.65, 7.482, 22.8], [5.579, 4.253, 18.112], [6.969, 5.73, 20.988], [8.086, 0.482, 21.268], [8.263, 9.418, 17.194], [4.249, 5.727, 20.792], [0.727, 8.996, 17.989], [10.477, 3.658, 18.412], [9.503, 9.23, 20.792], [8.087, 3.981, 21.274], [9.457, 7.483, 22.749], [4.203, 0.483, 22.744], [2.838, 7.479, 21.27], [6.645, 0.478, 22.793], [1.809, 0.388, 17.633], [5.546, 0.374, 18.565], [10.543, 0.908, 18.468], [7.303, 7.605, 17.211], [3.178, 9.241, 17.226], [9.451, 0.484, 22.745], [8.244, 0.669, 19.157], [9.517, 5.417, 18.641], [10.751, 5.73, 22.377], [2.173, 7.596, 15.37], [2.838, 3.982, 21.274], [5.503, 9.228, 22.372], [6.968, 2.232, 20.986], [1.723, 9.231, 20.99], [5.098, 1.196, 14.529], [3.793, 6.454, 16.922], [6.648, 3.977, 22.804], [5.79, 7.318, 18.767], [9.497, 2.236, 20.792], [5.5, 5.729, 22.38], [2.835, 0.482, 21.273], [4.248, 2.238, 20.794], [7.002, 0.621, 17.183], [8.089, 7.48, 21.274], [4.286, 2.33, 18.512], [1.719, 5.73, 20.983], [3.108, 0.414, 19.217], [3.045, 7.447, 19.162], [8.331, 2.239, 17.128], [4.12, 8.044, 15.452], [9.455, 3.988, 22.75], [4.251, 9.228, 20.788], [1.718, 2.231, 20.983], [0.482, 6.147, 17.594], [8.61, 7.556, 18.986], [5.643, 2.201, 16.755], [8.143, 3.776, 19.168], [9.512, 9.492, 18.748], [6.797, 0.408, 15.262], [10.75, 9.23, 22.379], [1.889, 7.457, 17.321], [1.4, 7.478, 22.8], [1.394, 0.482, 22.802], [5.5, 2.231, 22.379], [7.994, 5.619, 17.266], [1.398, 3.978, 22.8], [3.266, 4.037, 19.166], [4.207, 7.481, 22.742], [4.559, 9.107, 18.66], [10.749, 2.231, 22.377], [4.406, 5.75, 18.71], [3.768, 9.943, 14.755], [7.048, 3.836, 16.831], [6.974, 9.229, 20.98], [9.497, 5.732, 20.792], [7.836, 7.584, 15.227], [9.366, 2.32, 18.78], [2.233, 4.236, 15.451], [5.64, 8.745, 16.764], [1.275, 0.171, 15.701], [9.718, 7.562, 11.206], [9.273, 9.922, 14.377], [7.01, 7.271, 13.729], [6.815, 8.642, 12.61]]}, "run_times": ["melt and quench of 2 cells with the learned potential PET-MAD, 64 runs (153 atoms): 1,929 to 5,661 s each on 4 vCPUs (AMD EPYC, Intel Xeon).", "r²SCAN relaxation, 128 runs (153 atoms): 96 to 841 s each on 16 vCPUs (AMD EPYC, Intel Xeon).", "HSE06 single point, 4 runs (153 atoms): 446 to 728 s each on 16 vCPUs (AMD EPYC, Intel Xeon)."]}